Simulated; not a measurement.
{"formula": "CaMg14VO16", "space_group": "P4/mmm", "property": "Bader charges", "method": {"name": "r²SCAN+U (U = 1 eV on V), with Bader's analysis of the density", "program": "our DFT code", "known_error": "In our tests on over 100 crystals, our DFT code's and VASP's mean charges of an element differed by 0.01 e in the median, and by about 0.3 e at most, in perchlorates, where our DFT code's match a calculation with all the electrons."}, "notes": ["Sites are numbered by element in the order of the structure's list, and are given only where an element's atoms differ by 0.05 e or more.", "A Bader charge is not an oxidation state: in a salt it's usually smaller, and in an alloy it also counts how the atoms share the space.", "Our own script averages the atoms' charges, and gives any maximum of the density on a bond between two like atoms of a non-metal or metalloid to those atoms.", "The remaining notes are on the crystal's structure and ground state.", "In our tests on oxides, the gap in r²SCAN with a U missed measured ones by 0.5 eV on average, and was about as often too wide as too narrow.", "r²SCAN+U can choose the wrong magnetic order, or give one to a crystal that really has none."], "caution": "The crystal's structure or ground state is in some doubt; see the notes after the results.", "structure": {"cell": {"a": 8.511, "c": 4.276}, "sites": [["Ca", "1a", 0, 0, 0], ["Mg", "2f", 0, 0.5, 0], ["Mg", "4j", 0.2529, 0.2529, 0], ["Mg", "4m", 0.2559, 0, 0.5], ["Mg", "4o", 0.2497, 0.5, 0.5], ["V", "1c", 0.5, 0.5, 0], ["O", "1b", 0, 0, 0.5], ["O", "1d", 0.5, 0.5, 0.5], ["O", "2e", 0, 0.5, 0.5], ["O", "4k", 0.2504, 0.2504, 0.5], ["O", "4l", 0.2633, 0, 0], ["O", "4n", 0.2475, 0.5, 0]], "relaxed_in": "r²SCAN+U (U = 1 eV on V)", "starting_structure": "a calculated one from the Materials Project"}, "values": {"mean_charges_e": {"Ca": 1.47, "Mg": 1.74, "V": 1.45, "O": -1.71}, "charges_of_unlike_sites_e": {"O1": -1.64, "O2": -1.65, "O3": -1.74, "O4": -1.75, "O5": -1.7, "O6": -1.7}, "mean_basin_volumes_Å3": {"Ca": 9.7, "Mg": 4.6, "V": 9.5, "O": 14.2}}, "ground_state": {"method": "r²SCAN+U", "program": "our DFT code", "energy_above_hull_meV_per_atom": 43, "magnetic_order": "antiferromagnetic"}, "notes_on_the_results": {"notes": ["The remaining notes are on the crystal's structure and ground state.", "The lowest calculated mixture of competing phases rests on the fitted energy of V, with which that metal's compounds are usually off by 0.1 eV for each of its atoms, and seldom by over 0.3. Alloys and other metal-rich compounds of V are left out in r²SCAN+U, and one of them might lower the mixture."]}, "run_times": {"this_property": ["Our DFT code, r²SCAN+U single point with Bader charges (64 atoms, 72 k-points, spin-polarised): 67 s on 16 vCPUs (AMD EPYC)."]}}